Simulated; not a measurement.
{"formula": "ScZr2Ga2", "space_group": "P4/mbm", "property": "optical response and colour of a metal", "method": {"name": "r²SCAN", "program": "dft", "known_error": "In our tests on 21 metals, its reflectance near 633 nm missed the measured one by 4 percentage points in the median, but by 19 to 28 in copper, TiN and AuAl₂, and in an earlier test by 38 in VN."}, "notes": ["The spectrum is that of independent particles, without local fields or spin–orbit coupling. The free electrons' damping isn't calculated, but taken as 0.1 eV. The transitions between bands are smeared by 0.1 eV, and their lifetimes, which would smooth peaks and dips, are left out.", "A reflectance is a flat surface's at normal incidence, and the colour is that of its mirror reflection in daylight. They and ε are means over polarisations. The film is free-standing and has that mean ε, and the sunlight is AM1.5G. The sphere is far smaller than the wavelength, and a value for a range is a mean over photon energy.", "These are the figures of the magnetic order that is given, and can change much with that order. The plasma energy and colour can be far off if the moments are false.", "The lowest plasmon is taken as the first energy at which ε₁ rises through zero with an ε₂ under 2, or under 5 if that zero is sharp. The strongest peak of energy loss can lie far higher. Over 8 eV ε₁ often grazes zero, so the plasmon can be many eV wide, and another zero could have counted. Its energy hasn't been tested against measurement."], "caution": "The crystal's structure or ground state is in some doubt; see the notes after the results.", "values": {"unscreened_plasma_energy_of_free_electrons_eV": 2.59, "polarisation_of_plasmon_and_onset": "none, as they are those of the mean ε", "lowest_plasmon_eV": 15.57, "interband_onset_eV": null, "reflectance_percent": {"450 nm": 40, "550 nm": 42, "633 nm": 52, "650 nm": 54}, "permittivity_at_633_nm": {"ε1": -2.8, "ε2": 14}, "interband_ε2": {"0.5 eV": 44, "0.75 eV": 41, "1 eV": 42, "1.25 eV": 33, "1.5 eV": 23, "2 eV": 13, "3 eV": 11, "5 eV": 7.7}, "plasmonic_quality_−ε1/ε2_at_633_nm": 0.21, "colour_CIELAB": {"L*": 72, "a*": 7, "b*": 5, "C*": 8}, "sunlight_absorbed_by_an_opaque_piece_percent": 46, "daylight_through_a_10_nm_film_percent": 37, "width_of_hyperbolic_range_eV": 0.0, "absorption_of_a_small_sphere_in_water_um2_per_um3": {"400 to 700 nm": 19, "700 to 1350 nm": 5.4}, "mean_interband_ε2_from_800_to_2500_nm": 37}, "structure": {"cell": {"a": 7.249, "c": 3.811}, "sites": [["Sc", "2a", 0, 0, 0], ["Zr", "4h", 0.175, 0.675, 0.5], ["Ga", "4g", 0.3764, 0.8764, 0]], "relaxed_in": "r²SCAN", "starting_structure": "a calculated one from the Alexandria database"}, "ground_state": {"method": "r²SCAN", "program": "dft", "energy_above_hull_meV_per_atom": 9, "magnetic_order": "ferromagnetic"}, "notes_on_the_results": {"notes": ["The free electrons' plasma energy is 2.59 eV (2.5 across c and 2.7 along c). The mean ε₁ first rises through zero at 0.40 eV, but with an ε₂ of 56 that is too damped to count as a plasmon. The lowest zero that is sharp, or has little loss, is the plasmon at 15.57 eV.", "Up to 8 eV, the mean ε₂ of the transitions between bands has a local peak of 10 at 5.8 eV. It is already over 1 at 0.3 eV, the lowest energy that is looked at, so no onset is given. A clear window, in which it stays under 1 just above the plasmon, is looked for only where the plasmon lies under 5 eV.", "At 633 nm, depending on the polarisation, it reflects 53% across c and 51% along c, a contrast of 2 points.", "The absorption of a small sphere of it in water has no strong, clear peak between 0.5 and 5 eV, but rises to 51 μm² per μm³ by 5 eV. The sphere's plasmon needs ε₁ near −3.5 and a small ε₂.", "From 4.45 eV to 5.05 eV, ε₁ is negative for one polarisation and positive for another, and that is the widest of several such stretches. But to count as hyperbolic it has to be larger in size than ε₂ in both, and no such range is 0.05 eV wide. Within that stretch it comes nearest at 4.80 eV, where ε is 0.92 + 7.3i across c and −1.1 + 8.8i along c.", "The remaining notes are on the crystal's structure and ground state.", "DFT often gives a metal weak moments that the real one lacks, so this one's may not be real."]}, "run_times": {"this_property": ["r²SCAN single point with independent-particle optics (10 atoms, 500 k-points, 154 bands, k·p interpolation between the k-points, spin-polarised): 66 s on 16 vCPUs (AMD EPYC)."]}}